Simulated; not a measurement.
{"formula": "Pb(OH)I", "space_group": "Pnma", "property": "point defect", "of": {"defect": "C on O's site"}, "method": {"name": "HSE06 supercell at one k-point, with the atoms held where r²SCAN left them after a search in PBEsol, and corrected for its size", "program": "VASP 6.6.1, with our DFT code for the band gap and the permittivities, and pydefect 0.10.1 for the correction", "known_error": "Only two deep acceptors' levels were checked, which were 0.06 and 0.13 eV deeper than measured; it binds localised holes less deeply than our study in r²SCAN, by up to 2 eV in the widest gaps."}, "notes": ["Charges from +4 to −4 were calculated, in a supercell of 64 atoms whose images lie 11.6 Å apart. There, at one mean-value k-point, away from Γ, VASP relaxed 30 defect structures with PBEsol, and then, with r²SCAN, the best at each charge that the defect held. A relaxation stops, often at its first step in the second functional, once it is predicted to gain under 4 meV more in the first or 8 meV in the second, and that gain is counted. One that runs out of steps may have up to 50 meV left. The size correction (after Kumagai and Oba) uses a static permittivity of 16 to 40 by axis.", "Only the nearest neighbours are listed, so longer bonds may be left out.", "The remaining notes are on the crystal's structure and ground state.", "The gap in r²SCAN is typically 20 to 30% too narrow, by our tests.", "With spin–orbit coupling a gap in r²SCAN is usually too narrow, so it needn't be nearer the real one than the gap without."], "caution": "Some of these results are doubtful; see the notes after them.", "values": {"host_band_gap_eV": 3.68, "stable_charges": [4, 3, 2, 1, 0, -2], "further_charges_may_be_stable": true, "transition_levels": [{"charges": "+4/+3", "above_valence_band_eV": 0.16, "below_conduction_band_eV": 3.52}, {"charges": "+3/+2", "above_valence_band_eV": 0.66, "below_conduction_band_eV": 3.02}, {"charges": "+2/+1", "above_valence_band_eV": 1.67, "below_conduction_band_eV": 2.02}, {"charges": "+1/0", "above_valence_band_eV": 1.8, "below_conduction_band_eV": 1.89}, {"charges": "0/-2", "above_valence_band_eV": 2.05, "below_conduction_band_eV": 1.63}]}, "structure": {"cell": {"a": 7.915, "b": 4.233, "c": 10.557}, "sites": [["Pb", "4c", 0.1803, 0.25, 0.0794], ["O", "4c", 0.3858, 0.25, 0.4656], ["H", "4c", 0.3146, 0.25, 0.3911], ["I", "4c", 0.4483, 0.25, 0.8189]], "relaxed_in": "r²SCAN", "starting_structure": "a measured one from the Crystallography Open Database"}, "ground_state": {"method": "r²SCAN", "program": "our DFT code", "energy_above_hull_meV_per_atom": 0, "magnetic_order": "none"}, "notes_on_the_results": {"notes": ["VASP then ran HSE06 on eight of the defect's structures and on the perfect cell, with the atoms held. Those are the states that were stable in r²SCAN or might become so, and the hybrid hasn't tested any other charge. The valence-band top is the perfect cell's highest level, moved by r²SCAN's step from its k-point to the true top, and the gap of 3.7 eV is HSE06's by our DFT code. These values leave out spin–orbit coupling, which narrows the ground state's gap by 0.61 eV.", "As the Fermi level rises through the gap, the defect's charge goes from +4 to +3, then +2, then +1, then 0, then −2. (+4/+3) lies 0.16 eV above the valence-band top and 3.52 eV below the conduction-band bottom. (+3/+2) lies 0.66 eV above the valence-band top and 3.02 eV below the conduction-band bottom. (+2/+1) lies 1.67 eV above the valence-band top and 2.02 eV below the conduction-band bottom. (+1/0) lies 1.80 eV above the valence-band top and 1.89 eV below the conduction-band bottom. (0/−2) lies 2.05 eV above the valence-band top and 1.63 eV below the conduction-band bottom. It takes more than one electron at once, but there the charge −1 lies 0.08 eV higher, so near that a negative U isn't shown.", "Counting from the valence-band top, the study from r²SCAN's energies, in the same gap, has (+4/+3) at 0.20 eV; (+3/+2) at 0.69 eV; (+2/+1) at 1.54 eV; (+1/−1) unsettled at 1.81 eV; (−1/−2) at 2.13 eV. That study's energy at a charge of −1 isn't plain r²SCAN's, whose self-interaction tends to spread a carrier. The trapped hole's energy is taken from its orbital, as calculated in the same structure without that carrier.", "At a charge of −2, it has 1 H at 1.09 Å, where O had 1 H at 0.97 Å. At a charge of 0, it has 1 H at 1.10 Å, where O had 1 H at 0.97 Å, and lies 0.9 Å off the site, and one H atom has moved 1.4 Å off its site. At a charge of +1, with one unpaired electron and 51% of the atoms' spin on one C, it has 1 H at 1.10 Å, where O had 1 H at 0.97 Å, and lies 0.7 Å off the site, and one H atom has moved 1.4 Å towards the defect's site. At a charge of +2, it has 1 H at 1.10 Å, where O had 1 H at 0.97 Å, and lies 1.8 Å off the site, and one H atom has moved 1.3 Å off its site. At a charge of +3, with one unpaired electron and 71% of the atoms' spin on one C, one I and one Pb, it has 1 H at 1.10 Å, where O had 1 H at 0.97 Å, and lies 1.9 Å off the site, and one H atom has moved 1.2 Å off its site.", "At a charge of +4, HSE06 leaves a force of 0.8 eV/Å, net of any in the perfect cell, on an atom, so that state might gain up to some tenths of an eV by relaxing. With self-interaction taken out, the study in r²SCAN traps a hole 2.13 eV from the valence-band top, at a charge of −1. Methods can differ by half an eV or more on such a carrier, even on one structure.", "That near the valence-band top, and at so high a charge, (+4/+3) may not lie in the gap at all, given the error of the correction for the cell's size.", "The charge +1 is stable by only 0.07 eV, which is within this method's error, so it may not be stable at all. In the study in r²SCAN, the last hole at a charge of +4 is bound hardly more deeply, if at all, than one that traps itself in the perfect crystal, which gains 0.36 eV with its self-interaction avoided. So it may belong or pass to the host, and that charge may not be stable. In such a compound of Pb, HSE06's gap may be too wide as well as too narrow, and the levels' depths err with it."]}, "run_times": {"this_property": ["Our DFT code, r²SCAN single point, 2 runs (16 atoms): 9 s (36 k-points) and 16 s (120 k-points) on 4 vCPUs (AMD EPYC).", "Our DFT code, HSE06 single point with band energies (16 atoms, 20 k-points, bands at 7 k-points): 76 s on 16 vCPUs (Intel Xeon).", "Our DFT code, r²SCAN single point with band energies (16 atoms, 72 k-points, bands at 4 k-points): 9 s on 4 vCPUs (AMD EPYC).", "Our DFT code, r²SCAN DFPT Γ-point phonons, permittivity and Born charges with their ground state (16 atoms, 36 k-points, further k-points of its own for the field's response): 45 s on 16 vCPUs (AMD EPYC).", "Our DFT code, r²SCAN DFPT Γ-point phonons with their ground state (16 atoms, 120 k-points): 45 s on 16 vCPUs (AMD EPYC).", "pydefect, finite-size charge corrections, 52 runs: 2 to 6 s each on 4 vCPUs (AMD EPYC), summing to 2.5 min.", "Its runs, timed or not, include those on the perfect crystal, and the semilocal search for the defect's structures."]}}